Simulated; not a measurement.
{"formula": "Cd3PtO2(BO3)2", "space_group": "C2/m", "property": "relaxed structure and formation energy", "method": {"name": "r²SCAN", "program": "dft", "known_error": "On oxides and halides in our tests, it missed measured formation enthalpies by 0.07 eV per atom and volumes by 1% on average. Its competing phases and elements may have used any of our builds. Put on one zero, their energies agreed within 0.13 meV per atom in nine of ten, but about one magnetic run in fifty ended in another state."}, "notes": ["A learned potential took the relaxation's first steps, and DFT finished it. No distortion of lower symmetry was looked for, except any that an order of spins or orbitals brings, so the crystal may be unstable against one.", "The values with spin–orbit coupling rest on a further run, with no atom moved. All the others leave it out.", "The hull is built from a list of measured and predicted phases of these elements, in the same method. Most of those were relaxed by a learned potential and then loosely by DFT, which in a few left the potential's cell as it was.", "In our tests the cohesive energies of 22 transition metals missed by 0.4 eV per atom on average, and a compound carries its elements' errors in proportion.", "A label such as Cd1 counts that element's sites, in the structure's order.", "Our list of phases has no other structure of this formula, so none was compared.", "The gap of an oxide of Zn, Cd, In or tetravalent Sn in r²SCAN is often half the real one."], "structure": {"cell": {"a": 17.605, "b": 3.277, "c": 5.648, "beta": 90.54}, "sites": [["Cd", "2a", 0, 0, 0], ["Cd", "4i", 0.186, 0, 0.6962], ["Pt", "2d", 0, 0.5, 0.5], ["B", "4i", 0.3549, 0, 0.81], ["O", "4i", 0.0539, 0, 0.6428], ["O", "4i", 0.3113, 0, 0.6098], ["O", "4i", 0.3293, 0, 0.0346], ["O", "4i", 0.4358, 0, 0.7914]], "relaxed_in": "r²SCAN", "before_relaxation": {"source": "a guess, made by putting other elements into another crystal's structure, and relaxing or resizing it with learned potentials", "space_group": "C2/m", "cell": {"a": 17.637, "b": 3.291, "c": 5.623, "beta": 90.23}, "sites": [["Cd", "2a", 0, 0, 0], ["Cd", "4i", 0.1855, 0, 0.6936], ["Pt", "2d", 0, 0.5, 0.5], ["B", "4i", 0.3544, 0, 0.8121], ["O", "4i", 0.0543, 0, 0.6414], ["O", "4i", 0.3114, 0, 0.6107], ["O", "4i", 0.3284, 0, 0.0372], ["O", "4i", 0.4352, 0, 0.7933]]}}, "values": {"formation_energy_eV_per_atom": -1.661, "energy_above_hull_meV_per_atom": 0, "cohesive_energy_eV_per_atom": 4.8, "band_gap_eV": 2.0, "gap_is_direct": true, "least_direct_gap_eV": 2.0, "density_g_per_cm3": 6.95, "volume_Å3_per_atom": 11.64, "magnetic_order": "none", "formation_energy_with_spin_orbit_eV_per_atom": -1.666, "band_gap_with_spin_orbit_eV": 2.05, "least_direct_gap_with_spin_orbit_eV": 2.05, "dimensions_of_bonding": 3, "is_polar": false, "nearest_neighbours_Å": {"B–O": 1.35, "Pt–O": 2.01, "Cd–O": 2.24}, "neighbours": {"Cd1": "6 O (2 at 2.24 and 4 at 2.31 Å) [CdO₆ octahedron, angles 76 to 104°]", "Cd2": "6 O at 2.25 to 2.38 Å [CdO₆ octahedron, angles 79 to 106°]", "Pt": "6 O (2 at 2.01 and 4 at 2.05 Å) [PtO₆ octahedron, angles 74 to 106°]", "B": "3 O (1 at 1.35, 1 at 1.36 and 1 at 1.43 Å)", "O1": "2 Pt at 2.05 Å and 2 Cd at 2.24 and 2.34 Å", "O2": "1 B at 1.36 Å and 3 Cd (1 at 2.26 and 2 at 2.38 Å)", "O3": "1 B at 1.35 Å and 2 Cd at 2.25 Å", "O4": "1 B at 1.43 Å, 1 Pt at 2.01 Å (B–O–Pt 129°) and 2 Cd at 2.31 Å"}, "shortest_distances_of_other_pairs_Å": {"Cd–Pt": 3.27, "Cd–Cd": 3.28, "Pt–Pt": 3.28}, "lowest_mixture_of_other_formulas": [{"formula": "Cd2B2O5", "space_group": "P-1", "share_of_atoms": 0.643, "formation_energy_eV_per_atom": -2.055, "structure_is_from": "the Materials Project"}, {"formula": "Cd2Pt3O8", "space_group": "R-3m", "share_of_atoms": 0.232, "formation_energy_eV_per_atom": -0.889, "structure_is_by_analogy": true}, {"formula": "Cd2PtO4", "space_group": "Pbam", "share_of_atoms": 0.125, "formation_energy_eV_per_atom": -1.059, "structure_is_from": "OQMD"}], "energy_above_that_mixture_meV_per_atom": -1}, "notes_on_the_results": {"notes": ["Through its 6 O, Cd1 shares edges with 2 Cd and 4 Pt, and corners with 2 Cd (Cd–O–Cd 108°) and 4 B. Through its 6 O, Cd2 shares edges with 4 Cd, and corners with 1 Cd (Cd–O–Cd 108°), 2 Pt and 5 B. Through its 6 O, Pt shares edges with 4 Cd and 2 Pt, and corners with 4 Cd and 2 B. Through its 3 O, B shares corners with 7 Cd and 1 Pt.", "The formation energy is relative to hcp Cd, fcc Pt, α-rhombohedral B and O₂ molecules.", "The relaxed crystal is itself among the listed phases, one built by analogy with a form of Mg₃PtB₂O₈.", "No moments survive from a start with parallel spins.", "The band gap is direct, at a point near k = (0, 0.51, 0). The conduction bands are as low at the zone-boundary point k = (0.5, 0.5, 0), to within 0.01 eV. Here k is in the reciprocal axes of the conventional cell."]}, "run_times": {"relaxation_and_ground_state": ["The learned potential PET-MAD, first guess at the structure, which DFT may not use (14 atoms): 22 s on 4 vCPUs (AMD EPYC).", "r²SCAN single point, 2 runs (14 atoms): 9 s (36 k-points) and 19 s (60 k-points, spin-polarised) on 4 vCPUs (Intel Xeon).", "r²SCAN single point (14 atoms, 288 k-points): 7 s on 16 vCPUs (Intel Xeon).", "r²SCAN relaxation (14 atoms, 60 k-points, 5 steps): 8 s on 16 vCPUs (Intel Xeon).", "r²SCAN single point with band energies (14 atoms, 60 k-points, bands at 133 k-points): 4 s on 16 vCPUs (AMD EPYC).", "r²SCAN single point with band energies (14 atoms, 60 k-points, bands at 32 k-points): 14 s on 4 vCPUs (Intel Xeon).", "r²SCAN+SOC single point with band energies (14 atoms, 36 k-points, bands at 15 k-points): 7 s on 16 vCPUs (AMD EPYC).", "Together these used 11 vCPU-minutes."]}}